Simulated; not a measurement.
{"film": "amorphous Ga–Zn oxide (Ga:Zn = 1:1)", "defect": "one added Cl", "method": "Plane-wave PAW DFT in our DFT code, at the one k-point (¼, ¼, ¼) and at the film's own fixed lattice. r²SCAN found the structures, with the middle of a smooth cutoff at 330 eV in the searches and then at 540 eV. HSE06, DD-PBE0 and HISS are single points at those structures, at 510 eV. DD-PBE0 has 1/ε∞ = 0.306 of exact exchange, by the film's calculated ε∞, and HISS is a double range-separated hybrid. An even number of electrons was relaxed without spin, and then tested for a lower magnetic state in r²SCAN, but not in the hybrids. \"HSE06, relaxed\" is no single point, but has each structure converged again in HSE06. At each charge DFT relaxed starting structures about the site. Where a first round of those gave a form of the wanted sort, with an even number of electrons, a learned potential proposed more. The lowest form of that sort was taken, which needn't be the lowest in the cell. Where hops were searched, it then settled, step by step, into any lower minimum that it reaches with its charge kept, either over less than 0.2 eV or, if that minimum is no hop away, by a way no higher than its lowest hop. The film wasn't annealed about it. Only the ion Cl⁻ was searched, between the film's atoms or in the place of an O that it pushes out. The first starts lay within about 3.5 Å of the chosen O, and were followed wherever they relaxed to. A formation energy has the Fermi level at the same method's conduction edge, counts Cl from ½Cl₂ at rest, and has Kumagai and Oba's correction for a charge's images. A site that has no such form, as one that traps nothing, has no value. Two sites that lead to one form count once. Each quantity is over the sites that have it in all the methods shown, if there are at least four, and a method that lacks over a fifth of its sites isn't shown. Any groups are by the metals about the defect's anion, or for a level or a filling about the O that was taken out.", "film's_making": "The film is modelled by 8 cubic, periodic and stoichiometric cells of 162 atoms, with no surface and no hydrogen of their own. A learned potential cooled each from a melt, at 10 K/ps from 1,900 to 700 K, at no pressure. r²SCAN relaxed the cells to zero pressure, though a cube keeps a shear stress of about 1 GPa, and aged them: it put a vacancy (neutral, and +2) or a proton at each O, or a hydride beside each metal atom, relaxed, undid that and relaxed again, and kept any form that was over 0.04 eV lower with no O–O or metal–metal bond. A wider search can still find lower ones. A sputtered or ALD film isn't made so, and its structure may differ.", "known_errors": {"levels": "At 30 sites of ten such defects in three compositions, r²SCAN's search was repeated with up to twice the starts and other random shakes. Of their 55 forms, 51 kept their energy within 0.05 eV. The other four differed by 0.3 to 0.5 eV (20 to 35% of r²SCAN's mean gap), two each way, so a search can miss a lower form. In cells four times as large, relaxed again in r²SCAN at the lower cutoff and with no new search, 55 formation energies moved by 0.13 eV, and 39 levels by 0.12 (root mean squares; both about 9% of that gap). Those of charged added O, of two holes and of two trapped electrons moved by up to 0.5. At the same structures, 16 r²SCAN levels differed in VASP by 0.04 eV, and 47 formation energies by 0.08 (root mean squares; 3 and 6% of that gap)."}, "lab_check": {"levels": "No energy or level of this defect in an amorphous film was compared with a measurement, so those and their trends with composition are unchecked. In crystals, the enthalpies of making ZnCl₂, GaCl₃ and InCl₃ from their metals' oxides and Cl₂, with O₂ given off, were compared with measured ones, at 298 K and with r²SCAN's harmonic modes. HSE06's were 0.06 eV off for each Cl (a root mean square; 25% of these small enthalpies), within our bar of 0.2 eV, r²SCAN's 28%, DD-PBE0's 24% and HISS's 9%. HSE06's changes between metals were off by 12% of the measured changes, within our bar of 50%. None has dispersion, which would lower these open crystals, so errors may cancel there. HSE06's gap of amorphous InGaZnO₄ is 21% under measured ones, and DD-PBE0's and HISS's are 8 to 9% over."}, "density_g/cm³": 5.17, "sites": "8 in 8 cells, each an O that was chosen at random, apart from its cell's others", "of_which_had_their_hops_searched,_and_so_could_settle_lower": 8, "mean_gap_eV": {"r²SCAN": 1.71, "HSE06": 2.94, "DD-PBE0": 4.21, "HISS": 3.86, "HSE06, relaxed": 2.97}, "the formation energy at charge −1, in eV": {"sites": 8, "mean": {"r²SCAN": -1.42, "HSE06": -1.35, "DD-PBE0": -1.96, "HISS": -1.89, "HSE06, relaxed": -1.37}, "standard_deviation": {"r²SCAN": 0.48, "HSE06": 0.51, "DD-PBE0": 0.54, "HISS": 0.61, "HSE06, relaxed": 0.51}, "least": {"r²SCAN": -2.12, "HSE06": -2.12, "DD-PBE0": -2.79, "HISS": -2.82, "HSE06, relaxed": -2.14}, "most": {"r²SCAN": -0.87, "HSE06": -0.77, "DD-PBE0": -1.35, "HISS": -1.19, "HSE06, relaxed": -0.78}}}